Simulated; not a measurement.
{"formula": "LiCaAlN2", "space_group": "P2_1/c", "property": "refractive index and optical absorption", "method": {"name": "r²SCAN by independent particles, moved to HSE06's gap, without excitons, local fields, phonons or spin–orbit coupling", "program": "dft", "known_error": "In our tests on 54 crystals with direct gaps over 1.2 eV, it missed the refractive index measured below the gap by 3% on average, while Abbe numbers were about a quarter too high, and absorption near the edge was often only half the measured."}, "notes": ["The remaining notes are on the crystal's structure and ground state.", "The gap in r²SCAN is typically 20 to 30% too narrow, by our tests."], "values": {"refractive_index_at_long_wavelengths": 2.12, "electronic_permittivity": 4.5, "refractive_index_at_589_nm": 2.19, "refractive_index_at_589_nm_by_polarisation": {"along c": 2.16, "along b": 2.17, "along a": 2.23}, "birefringence_at_long_wavelengths": 0.066, "birefringence_at_589_nm": 0.074, "abbe_number": 24, "onset_of_direct_absorption_at_1_per_μm_eV": 4.35, "onset_above_band_gap_eV": 0.33, "onset_of_direct_absorption_at_10_per_μm_eV": 4.63, "direct_absorption_at_589_nm_per_μm": 0, "efficiency_of_an_ideal_solar_cell_0.5_μm_thick_by_direct_absorption_percent": 0.0}, "structure": {"cell": {"a": 5.751, "b": 6.845, "c": 5.783, "beta": 90.19}, "sites": [["Li", "4e", 0.132, 0.099, 0.0913], ["Ca", "4e", 0.4723, 0.1284, 0.759], ["Al", "4e", 0.1205, 0.6397, 0.0736], ["N", "4e", 0.2116, 0.1067, 0.4344], ["N", "4e", 0.2314, 0.647, 0.3928]], "relaxed_in": "r²SCAN", "starting_structure": "a calculated one from the Materials Project"}, "ground_state": {"method": "r²SCAN", "program": "dft", "energy_above_hull_meV_per_atom": 0, "magnetic_order": "none"}, "notes_on_the_results": {"notes": ["Every transition is moved up by 0.75 eV, which makes the least direct gap 4.04 eV, as in HSE06. The band gap in HSE06 is 4.02 eV, and without phonons nothing is absorbed between the two.", "The transition across r²SCAN's least direct gap, at Γ, is forbidden or nearly so: its Kane energy 2|p|²/m is under 0.01 eV. The first transition at that point whose mean Kane energy is 1 eV or more lies 0.76 eV higher.", "Direct absorption that is under 1 per μm, but can still matter in a thick piece, begins at the least direct gap of 4.04 eV.", "Some polarisation reaches 1 per μm at 4.31 eV, and at 4.43 eV all of them do, a spread of 0.12 eV. The first polarisation lies at 12° from c and the last at 40° from a, 63° apart.", "Up to 11 eV, the mean ε₂, smoothed, has peaks of 5.5 at 7.2 eV and 5.8 at 9.2 eV.", "The onsets share the error of HSE06's gap. In our tests on crystals other than halides to which it gave 4 to 6 eV, HSE06 missed 14 measured band gaps by 0.4 eV on average, nearly always too narrow, and 28 edges of absorption by as much, either way."]}, "run_times": {"this_property": ["HSE06 single point with band energies (20 atoms, 36 k-points, bands at 7 k-points): 23 s on 16 vCPUs (AMD EPYC).", "r²SCAN single point with independent-particle optics, 2 runs (20 atoms, 72 k-points): 21 s (1 k-point for the optics, 50 empty bands) and 12 min (73 empty bands) on 4 vCPUs (AMD EPYC).", "Together these used 55 vCPU-minutes."]}}